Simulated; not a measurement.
{"film": "amorphous In–Ga–Zn oxide (In:Ga:Zn = 10:1:1)", "defect": "one added H", "method": "Plane-wave PAW DFT in VASP 6.6.1, with the potentials In_d, Ga_d_GW, Zn, O and H, at 450 eV, in a periodic amorphous cell of about 72 metal atoms, made self-consistent at the one k-point (¼, ¼, ¼). Each run begins with a rough one in PBEsol, which in a charged cell gives a BRMIX warning, as it starts from neutral atoms. Every run is a single point at a structure that r²SCAN relaxed in our DFT code, in a cell that a learned potential had quenched. A defect's structure is a minimum from a search about one site. It needn't be the lowest there, nor its charge the stable one. The cell has one defect for about 100 O, and a uniform background cancels any charge. Its O are matched to the perfect film's by the least movement, which also names any vacant site, and a distance from the defect is from the nearest of that site and its H. r²SCAN and LAK are meta-GGAs, and HSE06 is a screened hybrid. A shift is a core electron's binding energy, as XPS sees it, less its element's mean in the perfect cell. An initial-state shift has no hole, and is that of the depth of r²SCAN's 1s level, for the metals too. A shift with the hole comes from the cost in total energy of taking an electron from one atom's O 1s, In 3d, Ga 2p or Zn 2p shell and out of the cell, while the valence electrons relax, without spin, and the atoms and the other core electrons are held. That cost less the 1s level's depth is set against its mean over eight O, or two atoms of that metal, drawn at random from the perfect cell, and the difference is added to the initial-state shift. A defect's cell is aligned with the perfect one on the levels of the half of the atoms that lie furthest from the defect. The atoms described are any hydroxyl's O, the nearest metal to any H on metal and, where electrons are trapped, the nearby metal or pair of metals whose spheres gain most s electrons in r²SCAN. Beside an H, those must also match the metals that hold the electrons in our DFT code. If that leaves no O or no metal, the most changed one is added, which is that within 4 Å whose 1s level the defect moves most, up or down. In, Ga and Zn count as bonded to O within 2.65, 2.35 and 2.5 Å, and to H within 2.45, 2.2 and 2.25, and H to O within 1.3.", "film's_making": "The film is modelled by 7 cubic, periodic and stoichiometric cells of 177 atoms, with no surface and no hydrogen of their own. A learned potential cooled each from a melt, at 30 K/ps from 1,900 to 700 K, at no pressure. Most compositions were cooled more slowly, but those like this one then tend to crystallise. 1 more of this film's cells was dropped for beginning to crystallise. r²SCAN relaxed the cells to zero pressure, though a cube keeps a shear stress of about 1 GPa, and aged them: it put a vacancy (neutral, and +2) or a proton at each O, or a hydride beside each metal atom, relaxed, undid that and relaxed again, and kept any form that was over 0.04 eV lower with no O–O or metal–metal bond. A wider search can still find lower ones. A sputtered or ALD film isn't made so, and its structure may differ.", "known_errors": "An initial-state shift can have the wrong sign beside a defect: in our first 450 or so defects, r²SCAN's hole added 0.4 to 1.0 eV at a hydroxyl, and took 0.3 to 1.0 eV from a metal with trapped electrons, 0.2 ± 0.1 from a hydride's metal and 0.1 ± 0.2 from an O beside a vacancy. Beside a charged defect that was alone, with no free carriers, the shifts would be roughly 0.2 eV higher for each positive charge and lower for each negative one, which can be 100% of them, and that isn't added. The few drawn atoms leave the zero of the shifts with a hole unsure by about 0.04 eV, or 8% of a shift of 0.5 eV. In five defects' cells, a cutoff of 600 eV or four k-points moved r²SCAN's shifts by at most 0.01 eV, or 2% of their mean size. Between gases, such shifts were within about 5% of those of PySCF with all electrons, though each metal had only two or three gases. No larger cell was tried, and no second code has repeated a film.", "lab_check": "Against hydroxyls' measured O 1s shifts in eight crystalline hydroxides and oxyhydroxides, r²SCAN's were 14% (0.16 eV) off on average, mostly too small, which passes our bar of 25%. LAK's and HSE06's were 12% off. In amorphous InGaZnO₄, ZnGa₂O₄ and ZnAl₂O₄, seven separations of O 1s from a metal's line, less the same in that metal's own oxide, were 92% (0.23 eV) off in r²SCAN, which misses that bar, though the sources themselves scatter by 0.1 to 0.3 eV. The shifts of metal–metal bonds in GaSe and InSe had the right sign and were 33% too small, but are too few for a test. No shift at a vacancy or a hydride was checked.", "series": "XPS shifts: added H atoms in amorphous In–Ga–Zn oxide (In:Ga:Zn = 10:1:1)", "cell": {"name": "cell 7, site 121", "atoms_with_no_defect": "In60 Ga6 Zn6 O105", "side_Å": 13.43, "film's_density_g/cm³": 6.57}, "charge": "−1", "hydrogen_is": "H on metal", "atoms_within_4_Å_of_the_defect_or_described_below,_by_their_numbers_in_this_cell,_xyz_in_Å": "H 177: 0.00 0.00 0.00; In 49: -0.65 1.31 -0.98; In 27: 2.50 -0.04 -1.18; O 147: 1.09 0.97 -2.38; O 102: -2.05 -1.18 1.63; Zn 71: 1.42 1.52 1.98; O 157: 2.42 1.56 0.29; O 103: -0.08 0.84 2.88; O 126: -1.69 -2.01 -1.65; O 121: -2.74 1.48 -0.35; Ga 61: -0.77 -0.87 2.96; In 25: 0.17 -2.95 -1.25; O 158: -0.01 3.26 -0.75; O 143: 0.78 -1.86 2.71; O 98: 1.90 -1.97 -2.02; O 83: -1.72 1.10 -2.84; O 141: 3.34 -1.22 0.30; In 41: -3.39 0.36 1.32; O 112: -0.93 -3.66 0.51; In 45: -2.77 -2.67 0.24; Zn 67: -0.13 0.41 -3.93; In 48: -3.48 0.17 -1.91", "about_this_form": ["This form came from a search for H on metal, which usually isn't the lowest at this charge: in r²SCAN a hydroxyl beside a metal–metal bond is often lower.", "The film doesn't go back once this defect is undone, so its changes include a lasting rearrangement."], "atoms": [{"line": "O 1s of atom 103", "is": "the most changed O within 4 Å", "neighbours_(and_how_many_O_each_metal_has)": "Ga at 1.84 Å (4 O), Zn at 1.87 Å (4 O), In at 2.12 Å (5 O)", "from_the_defect_Å": 3.0, "in_the_perfect_film": "Ga at 1.87 Å (4 O), Zn at 1.89 Å (4 O), In at 2.24 Å (5 O), In at 2.55 Å (5 O)", "moved_from_there_Å": 0.92, "initial-state_shift_in_r²SCAN_eV": -0.23, "of_which_the_change_from_the_perfect_film_eV": -0.68, "shift_with_the_hole_eV": {"r²SCAN": 0.01, "LAK": -0.01, "HSE06": -0.03}}, {"line": "In 3d of atom 49", "is": "the nearest metal to an H on metal", "neighbours": "O at 2.06, 2.16, 2.19 and 2.25 Å; H at 1.76 Å; nearest metal Zn at 3.12 Å", "from_the_defect_Å": 1.76, "in_the_perfect_film": "O at 2.04, 2.05, 2.07, 2.28 and 2.55 Å; nearest metal In at 3.14 Å", "moved_from_there_Å": 0.52, "initial-state_shift_in_r²SCAN_eV": 0.13, "of_which_the_change_from_the_perfect_film_eV": -0.1, "shift_with_the_hole_eV": {"r²SCAN": 0.05, "LAK": 0.01, "HSE06": 0.03}}], "other_atoms_within_4_Å": {"columns": "the atom (and its neighbours), its distance from the defect in Å, its initial-state shift in r²SCAN, and the change in that from the perfect film, in eV", "rows": ["In 27 (5 O) 2.76 0.10 0.36", "O 147 (In3Zn, was In3) 2.79 -0.22 -0.01", "O 102 (In2Ga) 2.87 -0.18 0.15", "Zn 71 (4 O) 2.88 0.23 -0.12", "O 157 (In3Zn) 2.89 0.79 0.01", "O 126 (In2Ga, was In3Ga) 3.10 0.20 0.25", "O 121 (In4) 3.13 -0.15 0.06", "Ga 61 (4 O) 3.18 -0.33 -0.21", "In 25 (5 O, was 6 O) 3.21 0.43 0.27", "O 158 (In3) 3.34 -0.01 -0.18", "O 143 (In2Ga) 3.38 -0.11 -0.19", "O 98 (In4) 3.40 0.35 0.57", "O 83 (In3Zn) 3.50 0.32 0.23", "O 141 (In3) 3.57 -0.11 0.31", "In 41 (5 O, was 6 O) 3.66 -0.43 -0.01", "O 112 (In4) 3.81 0.20 0.25", "In 45 (6 O) 3.86 0.22 0.24", "Zn 67 (4 O) 3.95 -0.09 -0.02", "In 48 (5 O, was 6 O) 3.97 -0.01 0.13"]}, "initial-state_shifts_in_r²SCAN_of_the_cell's_105_O": {"mean_change_from_the_perfect_film_of_the_12_within_4_Å_eV": 0.06, "greatest_eV": {"here": 0.89, "at_the_same_sites_in_the_perfect_film": 0.99}, "number_over_+0.8_eV": {"here": 1, "at_the_same_sites_in_the_perfect_film": 1}}, "rough_addition_to_the_shifts_beside_the_defect_if_it_were_alone,_with_no_background_or_free_carriers,_as_a_point_charge_in_the_film's_calculated_static_permittivity_eV": -0.17, "mean_seconds_for_one_hole_on_16_vCPUs,_with_the_last_two_starting_from_r²SCAN's_orbitals": {"the start in PBEsol": 241, "r²SCAN": 396, "LAK": 742, "HSE06": 2580}, "run_times": ["r²SCAN ground state, with core levels and field gradients, in VASP, 2 runs (177 to 178 atoms): 688 to 959 s each on 16 vCPUs (AMD EPYC).", "single points with a core hole in r²SCAN, then LAK, then HSE06, in VASP, 2 runs (178 atoms): 3,796 to 4,126 s each on 16 vCPUs (AMD EPYC, Intel Xeon).", "LAK ground state, with core levels and field gradients, in VASP (178 atoms): 1,043 s on 16 vCPUs (AMD EPYC).", "HSE06 ground state, with core levels and field gradients, in VASP (178 atoms): 3,423 s on 16 vCPUs (AMD EPYC)."]}